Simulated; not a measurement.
{"formula": "Ba2Sr2Cu", "space_group": "P4/mmm", "property": "Bader charges", "method": {"name": "r²SCAN, with Bader's analysis of the density", "program": "our DFT code", "known_error": "In our tests on over 100 crystals, our DFT code's and VASP's mean charges of an element differed by 0.01 e in the median, and by about 0.3 e at most, in perchlorates, where our DFT code's match a calculation with all the electrons."}, "notes": ["Sites are numbered by element in the order of the structure's list, and are given only where an element's atoms differ by 0.05 e or more.", "A Bader charge is not an oxidation state: in a salt it's usually smaller, and in an alloy it also counts how the atoms share the space.", "Our own script averages the atoms' charges, and gives any maximum of the density on a bond between two like atoms of a non-metal or metalloid to those atoms.", "Electrons between the atoms, as in an electride, count as an atom's unless the density has a maximum there."], "values": {"mean_charges_e": {"Ba": 0.46, "Sr": 0.6, "Cu": -2.11}, "charges_of_unlike_sites_e": {"Ba1": 0.72, "Ba2": 0.19}, "mean_basin_volumes_Å3": {"Ba": 53.8, "Sr": 44.1, "Cu": 56.3}}, "structure": {"cell": {"a": 6.281, "c": 6.389}, "sites": [["Ba", "1a", 0, 0, 0], ["Ba", "1c", 0.5, 0.5, 0], ["Sr", "2e", 0, 0.5, 0.5], ["Cu", "1b", 0, 0, 0.5]], "relaxed_in": "r²SCAN", "starting_structure": "a calculated one from the Alexandria database"}, "ground_state": {"method": "r²SCAN", "program": "our DFT code", "energy_above_hull_meV_per_atom": 66, "magnetic_order": "none"}, "run_times": {"this_property": ["Our DFT code, r²SCAN single point with Bader charges (5 atoms, 360 k-points): 14 s on 4 vCPUs (AMD EPYC)."]}}